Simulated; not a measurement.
{"molecule": "SnH3(NiPr2)", "what": "The cross section and rate for the ionisation of (diisopropylamido)trihydridotin by electrons, with its polarisability, in the gas", "formula": "C6H17NSn", "ligands": {"NiPr2": "diisopropylamido"}, "about": "Each species is calculated as one molecule in vacuum, in its lowest form found. Molecules are chosen to fill series, and some have never been made.", "series": ["The ions of MH3(NiPr2), in the gas", "The ions of Sn(NiPr2)X3, in the gas", "The ions of SnH3X, in the gas"], "method": {"structure": "The lowest form found of the neutral, a singlet, from starts that the learned potential OrbMol-v2 proposed. It was relaxed in ωB97X-D3(BJ), in PySCF.", "cross_section": "The binary-encounter-Bethe (BEB) model of Kim and Rudd (Phys. Rev. A 50, 3954), a formula with no fitted constant, on the binding and kinetic energies of Hartree–Fock orbitals from PySCF 2.15.1. Those are in def2-TZVP. The level with the largest share (98%) of the orbital that ωB97X-D3(BJ)'s ion lacks is moved to ωB97M-V's vertical ionisation energy, as is any that lies above that, and the others keep Hartree–Fock's energies, which are often too deep. The rates depend strongly on those levels, so they're rougher than the peak. It's the total over all the ions that a collision gives, but leaves out excitation followed by autoionisation. Orbitals of like energies are listed together. Atoms beyond Ne have that basis uncontracted, and SBKJC core potentials, after Huo and Kim (Chem. Phys. Lett. 319, 576). Ionisation from those cores is left out.", "on_G₀W₀'s_levels": "The same sum, on ωB97X-D3(BJ)'s orbitals in that basis, with their binding energies from PySCF's G₀W₀ (density-fitted, by analytic continuation), and with no level moved. Each estimates a band of the photoelectron spectrum, without spin–orbit coupling, though beyond about 20 eV a real band often breaks up into satellites. Levels that DFT puts deeper than 40 eV only keep DFT's energies, and are marked so. A level's make-up is Löwdin's, in the free atoms' orbitals.", "dipole_and_polarisability": "ωB97M-V without its VV10 term, in PySCF, with all electrons in x2c-TZVPPall and diffuse functions. The polarisability is the electronic part alone, from the dipole in small static fields."}, "checks_against_measurements": ["On 13 measured peak cross sections of main-group molecules (etchants, CO2 and halides of Si, Ga, Ge and Sn), BEB on Hartree–Fock's levels is off by a mean of 1.54 Å² (20.6%), and it misses the limits that were set beforehand (20% in values, 50% in their differences, and 85% of those with the right sign). Its mean signed error is -9.8%, and its largest is 3.71 Å². Its differences between related molecules are 38% off, and 10 of the 11 that are clearly not zero have the right sign. On those 13, BEB on G₀W₀'s levels is off by 22.7%, and misses the limits too. On 7 more (alcohols, oxides of nitrogen and C2H2), which are too few to judge, the two are off by 12.5% and 20.6%, or 16.1% and 19.5% with a rough value for SiMe4.", "The rates, and the cross sections away from the peak, aren't checked.", "On 240 measured photoelectron bands up to 20 eV, of 50 small closed-shell molecules with no metal (matched in order), G₀W₀ is off by a mean of 0.24 eV (1.6%) and at most 1.0 eV, which passes the limit of 3% that was set beforehand. On 58 measured first bands of closed shells, many with heavy atoms, G₀W₀ is off by a mean of 0.15 eV (1.3%) and at most 0.5 eV, which passes the limit of 3% that was set beforehand. Radicals' aren't checked.", "On 16 measured polarisabilities (of hydrides, halides, three metallocenes and OsO4), ωB97M-V is off by a mean of 0.31 Å³ (3.6%), which passes the limit of 6% that was set beforehand, as do its trends. It had no case like this one, so this counts as unchecked."], "vertical_ionisation_energy_eV": {"ωB97M-V": 7.59, "PBE0-D3(BJ)": 7.4, "r²SCAN-D4": 7.32, "B2GP-PLYP-D3(BJ)": 7.56}, "Hartree–Fock_orbitals_[binding_eV,kinetic_eV,electrons]": [[9.1, 43.4, 2, "moved to the ionisation energy"], [11.6, 31.8, 2], [11.9, 19.1, 2], [12.2, 16.1, 2], [12.7, 32.2, 4], [13.5, 32.3, 4], [14.0, 29.7, 2], [14.5, 26.6, 4], [15.1, 28.2, 4], [15.9, 27.2, 2], [16.2, 27.5, 2], [16.9, 22.9, 2], [17.6, 25.9, 2], [17.8, 20.9, 2], [21.1, 28.8, 2], [21.6, 37.4, 2], [25.3, 34.8, 4], [26.5, 40.0, 2], [28.8, 35.9, 2], [32.3, 43.1, 2], [305.5, 435.9, 12], [422.3, 601.9, 2]], "BEB_cross_section_Å²": {"8 eV": 0.0822, "10 eV": 0.508, "12 eV": 0.942, "15 eV": 2.99, "20 eV": 8.15, "30 eV": 15.7, "50 eV": 21.8, "70 eV": 23.0, "100 eV": 22.2, "200 eV": 17.4, "500 eV": 10.1, "1000 eV": 6.07}, "its_peak": {"eV": 72, "Å²": 23.0}, "BEB_rate_coefficient_for_Maxwellian_electrons_m³_per_s": {"kT = 2 eV": {"value": 7.1e-16, "with_the_methods'_highest_and_lowest_ionisation_energies": [7.1e-16, 8.2e-16]}, "kT = 3 eV": {"value": 4.9e-15, "with_the_methods'_highest_and_lowest_ionisation_energies": [4.9e-15, 5.2e-15]}, "kT = 5 eV": {"value": 3e-14, "with_the_methods'_highest_and_lowest_ionisation_energies": [3e-14, 3.1e-14]}, "kT = 10 eV": {"value": 1.6e-13, "with_the_methods'_highest_and_lowest_ionisation_energies": [1.6e-13, 1.6e-13]}}, "on_G₀W₀'s_levels": {"G₀W₀_levels_[binding_eV,kinetic_eV,electrons,make-up]": [[7.9, 44.9, 2, "70% N 2p"], [10.9, 32.9, 2, "31% H 1s, 28% N 2p"], [11.3, 23.5, 2, "50% H 1s, 26% C 2p"], [11.6, 16.3, 2, "56% H 1s, 31% Sn 5p"], [11.8, 31.1, 2, "49% C 2p, 32% H 1s"], [12.0, 29.9, 2, "55% C 2p, 37% H 1s"], [12.6, 33.0, 4, "55% C 2p, 33% H 1s"], [13.1, 30.6, 2, "51% C 2p, 31% H 1s"], [13.7, 27.1, 4, "58% C 2p, 38% H 1s"], [14.0, 29.6, 2, "67% C 2p, 27% H 1s"], [14.3, 28.8, 2, "57% C 2p, 33% H 1s"], [14.9, 28.0, 4, "63% C 2p, 24% H 1s"], [15.7, 25.3, 2, "61% C 2p, 26% H 1s"], [16.3, 26.6, 2, "59% C 2p, 21% H 1s"], [16.4, 20.9, 2, "36% H 1s, 29% Sn 5s"], [18.9, 27.0, 2, "27% C 2p, 26% H 1s"], [19.3, 38.2, 2, "32% C 2s, 28% H 1s"], [22.3, 35.6, 4, "48% C 2s, 34% H 1s"], [23.0, 40.9, 2, "37% C 2s, 23% H 1s"], [24.9, 36.7, 2, "60% C 2s, 21% H 1s"], [27.3, 43.4, 2, "35% C 2s, 34% N 2s"], [279.6, 435.5, 12, "99% C 1s", "DFT's"], [391.3, 601.4, 2, "100% N 1s", "DFT's"]], "BEB_cross_section_Å²": {"8 eV": 0.0161, "10 eV": 0.393, "12 eV": 1.01, "15 eV": 3.81, "20 eV": 9.81, "30 eV": 18.2, "50 eV": 24.5, "70 eV": 25.6, "100 eV": 24.5, "200 eV": 19.0, "500 eV": 10.9, "1000 eV": 6.57}, "its_peak": {"eV": 70, "Å²": 25.6}, "BEB_rate_coefficient_for_Maxwellian_electrons_m³_per_s": {"kT = 2 eV": 7.4e-16, "kT = 3 eV": 5.6e-15, "kT = 5 eV": 3.5e-14, "kT = 10 eV": 1.8e-13}, "agreement": "Its first level, at 7.91 eV, is 4% above ωB97M-V's vertical ionisation energy. Its peak is 11% above that on Hartree–Fock's levels, and its rate at kT = 3 eV is 14% above theirs."}, "in_ωB97M-V": {"dipole_moment_D": 0.75, "mean_polarisability_Å³": 18.3}, "atoms_in_ωB97X-D3(BJ)_Å": "Sn 0.000 0.000 0.000; H -1.298 -0.440 -1.008; H -0.580 0.945 1.295; H 0.743 -1.409 0.631; C 3.667 0.335 -0.728; C 2.607 1.427 -0.531; C 2.481 1.791 0.948; N 1.298 1.097 -1.095; C 1.232 1.038 -2.558; C 0.020 1.820 -3.074; C 1.249 -0.386 -3.134; H 3.841 0.131 -1.795; H 3.346 -0.606 -0.249; H 4.631 0.634 -0.285; H 2.960 2.336 -1.057; H 3.440 2.171 1.334; H 2.219 0.911 1.562; H 1.711 2.561 1.100; H 2.137 1.554 -2.928; H 0.050 2.857 -2.709; H -0.919 1.362 -2.721; H -0.009 1.832 -4.176; H 0.326 -0.928 -2.867; H 2.104 -0.962 -2.751; H 1.308 -0.369 -4.234", "run_times": ["ωB97X-D3(BJ) relaxations of a neutral species, with its vibrations, and its single points in four functionals and with spin–orbit coupling, and its ions at that structure, its Hartree–Fock orbitals and its dipole in small fields, in PySCF (25 atoms): 1,317 s on 8 vCPUs (AMD EPYC).", "ωB97X-D3(BJ) single points of a neutral and its cation, with the neutral's Hartree–Fock orbitals and G0W0 levels, in PySCF (25 atoms): 226 s on 8 vCPUs (AMD EPYC)."]}